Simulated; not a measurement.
{"material": "amorphous SiO₂/largely crystalline HfO₂ with an oxide layer of 50% Ce and 50% Sr", "family": "dipole layers between amorphous silica and largely crystalline hafnia", "design": {"dopant": "Sr", "codopant": "Ce", "share": 50}, "added_cations_1e14_per_cm2": {"Ce": 3.63, "Sr": 3.63}, "method": "Learned potentials made this structure. NEP89 quenched the two films, and PET-MAD relaxed them, and then, with every mass set to 25 u, melted the middle of the stack at 5000 K, held it at 3200 K for 4.5 ps, cooled it to 1400 K in 9 ps and then to 100 K, and relaxed it. r²SCAN at 500 eV (PAW, Γ point, dipole correction) then relaxed it for up to 12 steps, towards 0.12 eV/Å. Atoms tagged 0 stayed where the potentials put them, and those tagged 2 moved as one body. The undoped stacks' and crystalline oxides' values were calculated beforehand in the DFT code, with the same PAW files. A threshold shift is the vacuum step of a blank, which is the same stack with a layer of HfO₂, less this stack's.", "check_against_measurements": "This method missed its check: for six elements, differences between mean shifts were 0.32 V off, where 0.25 was allowed and predicting no change gives 0.44. That supports a large change's direction, and not its size. The other quantities are unchecked. No measured shift was compared for Ce. Measured with Sr alone, in other stacks: the most negative of five caps of unknown dose (Kirsch et al., Applied Physics Letters, 2008), whose shifts were 0.25 to 0.6 V in size (Sivasubramani et al., VLSI Symposium 2007).", "limits": "There is no silicon channel, gate metal or fixed charge, and the layer was put at the interface by hand. The potentials have no explicit long-range electrostatics. PET-MAD's energies favour large dipoles more than r²SCAN's do, so it probably exaggerates differences between layers. The slab's free faces can set its gap. The melt's height is fixed by an assumed volume for each oxide, which the added thickness mostly repeats.", "note": "This is one small glass. Its step scatters from glass to glass by 0.6 to 1.2 V, depending on the layer, so only the mean of many is a prediction. A state's shares are as the DFT code divides it among the atoms, and another division would give other shares.", "zero_of_the_shifts": "The blank only adds HfO₂ to HfO₂, which should shift nothing, yet its vacuum step lies 0.26 ± 0.05 V from that of the stack with no layer, for an unknown cause. So the zero of these shifts is unsure by about that much, and those from the blank were mostly more negative than the measured ones.", "threshold_shift_of_all_cells_V": {"mean": -0.709, "standard_error": 0.071, "cells": 123, "mean_from_the_stack_with_no_layer": -0.44}, "r2SCAN": {"vacuum_step_hafnia_less_silica_eV": -1.265, "slab_gap_eV": 1.894, "highest_filled_state_shares": {"O": 0.84, "Si": 0.01, "Hf": 0.02, "Ce": 0.13, "Sr": 0.01}, "lowest_empty_state_shares": {"O": 0.04, "Si": 0.0, "Hf": 0.0, "Ce": 0.96, "Sr": 0.0}, "threshold_shift_V": -0.03, "largest_force_left_eV_per_angstrom": 0.067, "dopants": {"Ce": {"effective_coordination_number": 4.62, "oxygen_bond_angstrom": 2.201, "share_of_its_oxygens_on_Si": 0.32, "share_of_its_oxygens_on_Hf": 0.58}, "Sr": {"effective_coordination_number": 4.64, "oxygen_bond_angstrom": 2.506, "share_of_its_oxygens_on_Si": 0.65, "share_of_its_oxygens_on_Hf": 0.29}}, "Si_O_Si_bridges": 41, "oxygens_on_one_Si": 14, "O_O_bonds": 0}, "structure_from_the_learned_potentials": {"cell_angstrom": [10.5, 10.5, 29.0], "elements": "O O Si O O O O Si O O O Si O O O Si O Si Si O O O O O O O Si O Si Si O O O Si O O Si O Si O Si O O O O Si O O Si O Si O O O O Si O O Si O O Si Si O O Si Si O Si Si O O O O Hf O O O O O O O O O Hf Hf O Hf Hf O O Hf O Hf O O O Hf O Hf Hf O O O O O O Hf Hf O O O Hf Hf O O Hf O Hf O O Hf O O O Hf O O O O Hf Hf O Hf O O O Hf O O O O Hf Hf Ce O O Ce O Sr Sr Ce O O O Ce O O Sr O O O O Sr", "tags": "10001001100001100100101100100110101011111001100111110011100001001111001122121112221222121112211211212121222122111212121122221221111222112111212111111111111111111111", "positions_angstrom": [[6.378, 9.051, 9.826], [10.329, 9.98, 5.341], [3.38, 1.358, 6.044], [6.757, 5.049, 8.238], [0.267, 2.87, 10.722], [6.169, 8.656, 5.54], [4.841, 9.188, 7.723], [3.052, 8.762, 11.803], [2.014, 2.111, 12.664], [3.032, 5.545, 5.115], [8.821, 7.913, 5.417], [7.364, 7.682, 6.084], [7.902, 3.769, 6.269], [8.383, 7.339, 10.144], [2.899, 2.301, 10.226], [0.332, 0.782, 6.159], [10.494, 8.426, 7.449], [4.042, 2.138, 9.071], [10.331, 9.633, 8.538], [9.469, 2.91, 8.265], [9.04, 4.798, 9.959], [4.723, 3.605, 8.865], [5.914, 5.386, 10.748], [4.912, 0.787, 9.587], [10.488, 4.592, 6.56], [1.016, 7.548, 5.15], [10.15, 3.746, 9.487], [3.54, 8.05, 5.778], [9.413, 3.357, 6.704], [1.612, 5.934, 12.12], [0.934, 4.609, 9.02], [0.295, 0.471, 7.762], [2.223, 4.532, 11.543], [10.304, 8.426, 5.819], [6.247, 7.257, 12.688], [1.853, 0.997, 5.723], [0.143, 9.557, 11.52], [2.664, 7.165, 11.852], [8.097, 7.722, 15.673], [6.079, 4.622, 13.37], [1.85, 2.955, 11.342], [9.912, 2.078, 5.837], [6.963, 6.157, 5.78], [6.842, 3.0, 10.311], [0.564, 9.369, 9.923], [3.625, 4.202, 5.882], [1.872, 6.428, 7.281], [4.054, 9.307, 12.934], [7.736, 8.435, 9.122], [3.74, 9.077, 10.3], [6.138, 4.22, 9.575], [6.455, 10.5, 16.423], [3.558, 1.579, 7.651], [3.666, 2.724, 5.192], [1.661, 9.592, 12.114], [4.906, 9.643, 9.315], [9.339, 8.049, 16.662], [4.324, 0.111, 5.577], [2.386, 6.914, 5.797], [5.187, 4.408, 6.249], [7.48, 7.823, 7.683], [9.147, 6.103, 10.943], [4.714, 9.126, 6.121], [2.556, 3.998, 7.105], [1.337, 5.795, 13.705], [6.527, 5.73, 12.242], [5.097, 4.05, 14.629], [8.096, 8.966, 14.591], [6.7, 4.818, 6.626], [1.29, 4.928, 7.517], [8.191, 5.618, 12.163], [8.738, 9.694, 8.939], [6.378, 5.798, 23.82], [1.128, 8.552, 22.06], [2.949, 3.227, 18.392], [1.12, 5.825, 21.868], [2.902, 9.882, 20.184], [2.746, 7.349, 16.423], [4.507, 2.61, 14.253], [4.632, 8.554, 22.048], [4.631, 0.579, 21.863], [6.379, 0.548, 23.816], [2.612, 6.919, 19.552], [2.876, 5.8, 23.814], [9.881, 9.672, 22.357], [8.126, 1.835, 23.453], [4.512, 4.717, 18.194], [8.127, 7.084, 23.45], [1.214, 0.64, 19.669], [2.904, 4.525, 20.23], [8.118, 2.616, 17.263], [4.628, 1.837, 23.446], [4.627, 3.303, 22.057], [6.281, 3.566, 18.149], [6.378, 4.91, 20.076], [9.878, 8.237, 23.885], [7.799, 5.048, 17.874], [8.19, 0.899, 19.806], [6.376, 8.24, 23.872], [4.489, 5.944, 19.746], [4.628, 7.089, 23.441], [7.806, 7.8, 19.124], [6.376, 2.99, 23.881], [10.162, 4.249, 16.117], [1.124, 3.3, 22.057], [9.875, 5.795, 23.82], [8.134, 8.549, 22.06], [9.657, 8.707, 18.5], [9.873, 4.419, 22.35], [9.875, 2.988, 23.877], [10.192, 6.922, 19.235], [1.146, 4.342, 18.255], [8.241, 5.901, 19.613], [2.875, 4.42, 22.35], [0.998, 9.59, 18.287], [2.881, 8.239, 23.871], [4.697, 0.849, 19.687], [9.881, 0.547, 23.829], [10.298, 2.698, 17.443], [6.388, 10.052, 20.125], [2.876, 2.989, 23.877], [2.881, 9.672, 22.346], [8.134, 0.574, 21.872], [4.629, 5.824, 21.864], [9.767, 4.646, 20.276], [1.126, 1.836, 23.449], [2.882, 0.548, 23.814], [2.916, 1.881, 19.978], [8.248, 10.226, 18.167], [6.088, 3.98, 15.992], [8.196, 4.364, 15.723], [6.378, 4.421, 22.351], [8.124, 3.296, 22.057], [1.125, 7.086, 23.449], [9.924, 1.866, 19.366], [6.602, 2.133, 19.658], [8.125, 5.824, 21.868], [1.054, 5.572, 19.791], [4.033, 5.279, 14.83], [1.572, 1.699, 17.9], [1.124, 0.577, 21.868], [10.178, 1.311, 16.018], [6.385, 9.672, 22.346], [6.42, 9.052, 18.074], [1.919, 5.382, 15.716], [9.603, 0.253, 11.818], [6.946, 0.431, 12.798], [7.761, 9.131, 12.427], [9.752, 8.33, 12.133], [8.399, 2.385, 12.026], [4.776, 7.629, 14.654], [2.984, 8.544, 18.202], [2.574, 3.513, 16.303], [0.219, 6.162, 11.289], [6.643, 7.832, 16.445], [8.034, 0.855, 15.621], [4.688, 2.192, 18.084], [8.181, 2.797, 14.478], [2.17, 1.6, 14.948], [8.189, 6.238, 15.051], [4.589, 10.04, 18.132], [5.062, 7.581, 18.802], [9.852, 9.927, 20.266], [4.639, 1.23, 12.315]]}, "structure_after_r2SCAN": {"cell_angstrom": [10.5, 10.5, 29.0], "elements": "O O Si O O O O Si O O O Si O O O Si O Si Si O O O O O O O Si O Si Si O O O Si O O Si O Si O Si O O O O Si O O Si O Si O O O O Si O O Si O O Si Si O O Si Si O Si Si O O O O Hf O O O O O O O O O Hf Hf O Hf Hf O O Hf O Hf O O O Hf O Hf Hf O O O O O O Hf Hf O O O Hf Hf O O Hf O Hf O O Hf O O O Hf O O O O Hf Hf O Hf O O O Hf O O O O Hf Hf Ce O O Ce O Sr Sr Ce O O O Ce O O Sr O O O O Sr", "tags": "10001001100001100100101100100110101011111001100111110011100001001111001122121112221222121112211211212121222122111212121122221221111222112111212111111111111111111111", "positions_angstrom": [[6.386, 9.103, 9.806], [10.329, 9.98, 5.341], [3.38, 1.358, 6.044], [6.757, 5.049, 8.238], [0.268, 2.917, 10.708], [6.169, 8.656, 5.54], [4.841, 9.188, 7.723], [3.071, 8.832, 11.741], [2.023, 2.18, 12.625], [3.032, 5.545, 5.115], [8.821, 7.913, 5.417], [7.364, 7.682, 6.084], [7.902, 3.769, 6.269], [8.398, 7.406, 10.107], [2.884, 2.329, 10.194], [0.332, 0.782, 6.159], [10.494, 8.426, 7.449], [4.039, 2.15, 9.062], [10.331, 9.633, 8.538], [9.469, 2.91, 8.265], [9.034, 4.829, 9.91], [4.723, 3.605, 8.865], [5.887, 5.475, 10.666], [4.924, 0.812, 9.574], [10.488, 4.592, 6.56], [1.016, 7.548, 5.15], [10.151, 3.773, 9.464], [3.54, 8.05, 5.778], [9.413, 3.357, 6.704], [1.599, 6.018, 11.998], [0.941, 4.623, 9.016], [0.295, 0.471, 7.762], [2.221, 4.601, 11.466], [10.304, 8.426, 5.819], [6.281, 7.416, 12.514], [1.853, 0.997, 5.723], [0.181, 9.619, 11.493], [2.678, 7.235, 11.788], [8.114, 7.895, 15.473], [6.034, 4.831, 13.28], [1.855, 3.015, 11.304], [9.912, 2.078, 5.837], [6.963, 6.157, 5.78], [6.789, 3.045, 10.336], [0.581, 9.354, 9.906], [3.625, 4.202, 5.882], [1.872, 6.428, 7.281], [4.102, 9.391, 12.836], [7.732, 8.483, 9.093], [3.722, 9.102, 10.226], [6.111, 4.255, 9.563], [6.316, 10.655, 16.133], [3.558, 1.579, 7.651], [3.666, 2.724, 5.192], [1.697, 9.674, 12.078], [4.91, 9.674, 9.289], [9.394, 8.161, 16.42], [4.324, 0.111, 5.577], [2.386, 6.914, 5.797], [5.187, 4.408, 6.249], [7.48, 7.823, 7.683], [9.153, 6.154, 10.867], [4.714, 9.126, 6.121], [2.556, 3.998, 7.105], [1.212, 5.892, 13.552], [6.53, 5.871, 12.125], [5.016, 4.234, 14.477], [8.106, 9.168, 14.438], [6.7, 4.818, 6.626], [1.29, 4.928, 7.517], [8.183, 5.686, 12.076], [8.735, 9.738, 8.917], [6.302, 6.044, 23.524], [1.052, 8.798, 21.764], [2.878, 3.452, 18.147], [1.044, 6.07, 21.572], [2.823, 10.111, 19.894], [2.716, 7.586, 16.164], [4.493, 2.772, 14.123], [4.556, 8.8, 21.752], [4.555, 0.824, 21.567], [6.302, 0.794, 23.52], [2.54, 7.143, 19.262], [2.8, 6.045, 23.518], [9.805, 9.918, 22.061], [8.05, 2.081, 23.157], [4.42, 4.959, 17.906], [8.051, 7.33, 23.154], [1.129, 0.869, 19.387], [2.828, 4.754, 19.942], [8.036, 2.826, 17.016], [4.552, 2.082, 23.151], [4.551, 3.548, 21.762], [6.22, 3.809, 17.924], [6.303, 5.144, 19.781], [9.802, 8.482, 23.589], [7.759, 5.273, 17.61], [8.118, 1.115, 19.504], [6.3, 8.485, 23.576], [4.409, 6.181, 19.447], [4.552, 7.334, 23.146], [7.748, 8.039, 18.863], [6.3, 3.235, 23.585], [10.073, 4.449, 15.856], [1.048, 3.545, 21.761], [9.799, 6.04, 23.524], [8.058, 8.794, 21.764], [9.589, 8.932, 18.23], [9.797, 4.664, 22.054], [9.799, 3.233, 23.582], [10.128, 7.166, 18.994], [1.095, 4.605, 17.944], [8.183, 6.143, 19.336], [2.798, 4.666, 22.054], [0.916, 9.832, 17.999], [2.805, 8.484, 23.575], [4.618, 1.08, 19.41], [9.805, 0.792, 23.533], [10.195, 2.902, 17.162], [6.315, 10.274, 19.829], [2.799, 3.234, 23.581], [2.805, 9.917, 22.05], [8.057, 0.819, 21.576], [4.553, 6.07, 21.569], [9.702, 4.868, 19.98], [1.05, 2.081, 23.153], [2.806, 0.793, 23.518], [2.83, 2.111, 19.716], [8.176, 10.437, 17.853], [6.023, 4.199, 15.813], [8.116, 4.578, 15.469], [6.302, 4.666, 22.056], [8.048, 3.541, 21.761], [1.049, 7.332, 23.153], [9.852, 2.089, 19.103], [6.531, 2.349, 19.402], [8.049, 6.069, 21.572], [0.98, 5.803, 19.503], [3.934, 5.446, 14.647], [1.497, 1.928, 17.638], [1.047, 0.823, 21.572], [10.087, 1.513, 15.775], [6.308, 9.917, 22.05], [6.336, 9.283, 17.809], [1.838, 5.571, 15.549], [9.645, 0.333, 11.712], [7.024, 0.595, 12.824], [7.799, 9.257, 12.304], [9.785, 8.422, 12.141], [8.45, 2.484, 11.919], [4.813, 7.724, 14.516], [2.897, 8.783, 17.931], [2.506, 3.687, 16.056], [0.231, 6.273, 11.136], [6.674, 8.003, 16.255], [7.899, 1.05, 15.323], [4.618, 2.438, 17.841], [8.101, 3.01, 14.248], [2.118, 1.655, 14.899], [8.136, 6.444, 14.784], [4.491, 10.284, 17.855], [4.977, 7.814, 18.5], [9.772, 10.16, 19.977], [4.698, 1.334, 12.278]]}, "run_times": ["melt and quench of 2 cells with the learned potential PET-MAD, 64 runs (164 atoms): 2,319 to 6,924 s each on 4 vCPUs (AMD EPYC, Intel Xeon).", "r²SCAN relaxation, 128 runs (164 atoms): 512 to 8,379 s each on 16 vCPUs (AMD EPYC, Intel Xeon).", "HSE06 single point, 4 runs (164 atoms): 915 to 1,430 s each on 16 vCPUs (Intel Xeon)."]}